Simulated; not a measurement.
{"formula": "La2S3", "space_group": "R-3c", "property": "band gap", "method": {"name": "HSE06, without phonons or spin–orbit coupling, but for the values that name the coupling", "program": "dft", "known_error": "In our tests on 150 semiconductors to which it gave 1 to 4 eV, HSE06 missed the measured gap by 0.3 eV on average, and was up to about 1 eV too narrow in ionic ones."}, "notes": ["HSE06's band edges were sought on its k-mesh, at points where the ground state's bands lie at or near their edges, and where its own levels pointed to a narrower gap. So a place that symmetry doesn't fix is usually taken from those bands, and is only rough.", "Coordinates of k are in the reciprocal axes of the conventional cell."], "values": {"band_gap_eV": 3.65, "gap_type": "indirect", "valence_top_at": "Γ", "conduction_bottom_at": "near k = (0.29, 0.29, 0)", "least_direct_gap_eV": 3.7, "least_direct_gap_at": "near k = (0.29, 0.29, 0)", "band_gap_with_spin_orbit_eV": 3.65}, "measured": ["Measured on La2S3 (phase not stated): band gap 2.77 eV.", "Measured on La2S3 (γ, Th3P4-defect structure, I-43d): optical gap 2.8 eV."], "structure": {"cell": {"a": 7.348, "c": 18.857}, "sites": [["La", "12c", 0, 0, 0.1435], ["S", "18e", 0.2915, 0, 0.25]], "relaxed_in": "r²SCAN+rVV10", "starting_structure": "a calculated one from the Alexandria database"}, "ground_state": {"method": "r²SCAN+rVV10", "program": "dft", "energy_above_hull_meV_per_atom": 104, "band_gap_eV": 3.04, "magnetic_order": "none"}, "notes_on_the_results": {"notes": ["Spin–orbit coupling doesn't change the gap in r²SCAN on this structure, and so is taken not to change HSE06's.", "The remaining notes are on the crystal's structure and ground state.", "The crystal lies 104 meV per atom above another structure of this formula, a measured one (COD 1527122) in space group Pnma."]}, "run_times": {"this_property": ["HSE06 single point with band energies (10 atoms, 16 k-points, bands at 6 k-points): 10 s on 16 vCPUs (AMD EPYC).", "r²SCAN single point, 2 runs (10 atoms): 6 s (3×3×3 k-mesh) and 15 s (5×5×5 k-mesh) on 4 vCPUs (Intel Xeon).", "r²SCAN single point with band energies, 3 runs (10 atoms, 3×3×3 k-mesh): from 10 s (bands at 19 k-points) to 21 s (bands at 36 k-points) on 4 vCPUs (Intel Xeon), summing to 49 s.", "r²SCAN+SOC single point with band energies (10 atoms, 3×3×3 k-mesh, with a search for the band edges over many further k-points): 9 s on 16 vCPUs (Intel Xeon).", "Together these used 9.7 vCPU-minutes.", "Of these, the runs added for a study of the band edges with spin–orbit coupling (methods run: r²SCAN, r²SCAN+SOC) used 7.1 vCPU-minutes.", "A calculation may also rest on runs that weren't added for it."]}}